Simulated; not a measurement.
{"material": "amorphous SiO₂/largely crystalline HfO₂ with an oxide layer of 50% Al and 50% Mg", "family": "dipole layers between amorphous silica and largely crystalline hafnia", "design": {"dopant": "Al", "codopant": "Mg", "share": 50}, "added_cations_1e14_per_cm2": {"Al": 3.63, "Mg": 3.63}, "method": "Learned potentials made this structure. NEP89 quenched the two films, and PET-MAD relaxed them, and then, with every mass set to 25 u, melted the middle of the stack at 5000 K, held it at 3200 K for 4.5 ps, cooled it to 1400 K in 9 ps and then to 100 K, and relaxed it. r²SCAN at 500 eV (PAW, Γ point, dipole correction) then relaxed it for up to 12 steps, towards 0.12 eV/Å. Atoms tagged 0 stayed where the potentials put them, and those tagged 2 moved as one body. The undoped stacks' and crystalline oxides' values were calculated beforehand in the DFT code, with the same PAW files. A threshold shift is the vacuum step of a blank, which is the same stack with a layer of HfO₂, less this stack's.", "check_against_measurements": "This method missed its check: for six elements, differences between mean shifts were 0.32 V off, where 0.25 was allowed and predicting no change gives 0.44. That supports a large change's direction, and not its size. The other quantities are unchecked. Measured with Al alone, in other stacks: +40 mV for each 10¹⁴/cm² (Suarez-Segovia et al., IEEE Electron Device Letters), and +0.12 V for 0.56 nm of its oxide (Zheng et al., IEEE Transactions on Electron Devices, 2022).", "limits": "There is no silicon channel, gate metal or fixed charge, and the layer was put at the interface by hand. The potentials have no explicit long-range electrostatics. PET-MAD's energies favour large dipoles more than r²SCAN's do, so it probably exaggerates differences between layers. The slab's free faces can set its gap. The melt's height is fixed by an assumed volume for each oxide, which the added thickness mostly repeats.", "note": "This is one small glass. Its step scatters from glass to glass by 0.6 to 1.2 V, depending on the layer, so only the mean of many is a prediction. A state's shares are as the DFT code divides it among the atoms, and another division would give other shares.", "zero_of_the_shifts": "The blank only adds HfO₂ to HfO₂, which should shift nothing, yet its vacuum step lies 0.26 ± 0.05 V from that of the stack with no layer, for an unknown cause. So the zero of these shifts is unsure by about that much, and those from the blank were mostly more negative than the measured ones.", "threshold_shift_of_all_cells_V": {"mean": -0.264, "standard_error": 0.083, "cells": 128, "mean_from_the_stack_with_no_layer": 0.0}, "r2SCAN": {"vacuum_step_hafnia_less_silica_eV": -0.229, "slab_gap_eV": 3.854, "highest_filled_state_shares": {"O": 0.95, "Si": 0.01, "Hf": 0.03, "Al": 0.02, "Mg": 0.0}, "lowest_empty_state_shares": {"O": 0.51, "Si": 0.11, "Hf": 0.35, "Al": 0.01, "Mg": 0.02}, "threshold_shift_V": -1.448, "largest_force_left_eV_per_angstrom": 0.049, "dopants": {"Al": {"effective_coordination_number": 4.02, "oxygen_bond_angstrom": 1.771, "share_of_its_oxygens_on_Si": 0.29, "share_of_its_oxygens_on_Hf": 0.57}, "Mg": {"effective_coordination_number": 4.02, "oxygen_bond_angstrom": 2.002, "share_of_its_oxygens_on_Si": 0.67, "share_of_its_oxygens_on_Hf": 0.4}}, "Si_O_Si_bridges": 43, "oxygens_on_one_Si": 11, "O_O_bonds": 0}, "structure_from_the_learned_potentials": {"cell_angstrom": [10.5, 10.5, 28.0], "elements": "O O O O Si O O Si Si Si O O Si O O O O Si Si O O O O O Si Si O Si O O O O O Si Si Si O Si Si Si Si O O O O O O Si O O O O O O O O O O Si Si Si O O Si O O Si O O O Si O O O Hf O O Hf O O O Hf O O Hf O Hf Hf O O O O Hf Hf Hf O O O Hf Hf O O O O O O O Hf Hf Hf Hf O O Hf Hf O O O O Hf O O Hf Hf O Hf O Hf O O O Hf O O O O O O Hf O O O O O O O Al Al O O Mg Mg Mg O Al O Al O O Mg O O", "tags": "010010111110011101101110100110101000000001110010011010100001000001101110212112121222212221121112211222222211111112221111121121121212121222221211111111111111111111", "positions_angstrom": [[6.782, 2.084, 7.423], [9.599, 8.278, 10.554], [2.41, 1.189, 8.22], [6.141, 0.869, 5.183], [1.118, 5.899, 12.481], [6.708, 7.78, 6.451], [3.565, 8.556, 13.65], [10.406, 2.056, 10.692], [10.388, 5.096, 9.739], [10.001, 8.475, 12.164], [7.406, 2.0, 16.853], [4.824, 8.987, 5.304], [7.979, 6.825, 6.869], [5.845, 0.333, 12.335], [4.772, 6.237, 9.72], [0.978, 5.749, 10.798], [10.348, 5.186, 8.105], [2.404, 0.441, 9.664], [8.531, 7.275, 9.814], [9.706, 1.882, 7.825], [1.752, 2.695, 12.554], [10.115, 6.893, 12.69], [8.962, 5.739, 10.126], [5.014, 4.557, 7.62], [5.152, 10.451, 10.896], [10.426, 5.354, 6.489], [1.465, 5.712, 6.037], [0.34, 3.043, 13.227], [2.134, 9.394, 9.27], [2.702, 5.34, 8.315], [10.481, 3.498, 10.048], [10.083, 3.88, 5.933], [9.828, 2.211, 12.219], [9.359, 0.531, 8.659], [7.016, 2.098, 5.81], [4.957, 0.007, 5.911], [5.346, 5.989, 5.361], [6.513, 0.741, 8.28], [1.21, 9.049, 7.943], [5.143, 7.518, 5.971], [9.977, 2.309, 6.279], [7.048, 7.435, 10.406], [1.039, 9.015, 12.503], [2.749, 5.169, 12.495], [9.336, 6.486, 5.994], [7.905, 10.429, 8.298], [3.664, 0.631, 10.681], [2.366, 6.455, 7.188], [0.948, 1.643, 5.944], [8.95, 9.466, 12.805], [6.067, 0.802, 9.833], [7.331, 5.355, 7.059], [1.759, 6.88, 13.741], [8.602, 1.874, 5.47], [3.938, 3.735, 10.042], [1.222, 7.476, 7.733], [6.362, 3.542, 5.41], [3.753, 7.246, 6.834], [2.174, 0.802, 6.624], [5.486, 7.27, 10.775], [5.979, 4.816, 6.339], [10.334, 9.829, 8.218], [5.356, 10.391, 7.509], [4.13, 4.898, 8.936], [1.809, 9.721, 6.596], [4.992, 8.856, 10.676], [5.879, 1.48, 13.607], [3.577, 0.885, 5.803], [9.21, 1.044, 10.2], [4.896, 2.668, 13.07], [1.948, 8.565, 13.819], [8.545, 7.534, 8.189], [7.536, 5.607, 20.991], [7.186, 4.729, 17.778], [2.284, 6.726, 21.287], [0.995, 1.612, 17.041], [1.592, 9.266, 15.215], [9.286, 1.474, 21.288], [9.395, 9.286, 18.511], [7.534, 8.133, 20.798], [9.212, 7.24, 15.329], [4.034, 4.142, 22.387], [4.026, 2.886, 20.804], [5.784, 8.099, 22.75], [2.284, 1.477, 21.289], [3.802, 6.951, 17.063], [5.786, 6.725, 21.282], [4.033, 9.391, 22.385], [2.287, 5.292, 22.817], [9.629, 3.986, 18.099], [2.358, 6.957, 19.196], [0.531, 8.132, 20.801], [5.61, 5.898, 17.083], [2.497, 0.12, 16.463], [3.863, 2.802, 18.712], [5.787, 5.29, 22.811], [0.532, 2.883, 20.806], [2.554, 1.442, 15.012], [5.887, 0.526, 17.173], [5.785, 1.475, 21.287], [9.285, 2.847, 22.759], [2.282, 8.099, 22.757], [5.784, 0.039, 22.814], [2.285, 0.041, 22.815], [4.034, 0.36, 20.995], [7.534, 2.883, 20.803], [8.989, 4.683, 15.459], [7.568, 8.49, 18.633], [7.736, 2.952, 18.584], [9.072, 5.757, 17.17], [3.994, 8.363, 18.534], [5.802, 9.646, 18.758], [7.384, 9.628, 16.696], [0.534, 9.388, 22.386], [7.535, 9.387, 22.384], [9.285, 0.038, 22.815], [9.134, 6.842, 19.119], [2.062, 4.047, 18.761], [5.657, 7.018, 18.968], [0.536, 2.617, 18.717], [4.32, 9.519, 16.646], [7.535, 0.358, 20.997], [2.328, 5.526, 17.463], [3.468, 3.422, 11.958], [9.284, 8.096, 22.753], [0.487, 8.133, 18.688], [2.092, 9.331, 18.175], [7.536, 4.141, 22.384], [5.281, 5.945, 14.987], [9.284, 5.29, 22.813], [5.862, 1.98, 19.031], [0.535, 4.139, 22.39], [10.454, 2.525, 14.681], [5.783, 2.85, 22.755], [4.027, 1.452, 17.278], [0.535, 0.356, 20.996], [0.537, 5.605, 20.997], [2.283, 2.85, 22.76], [9.286, 6.724, 21.284], [4.026, 8.135, 20.801], [0.53, 6.556, 17.337], [4.034, 5.609, 20.996], [4.351, 4.467, 17.671], [7.392, 7.14, 17.016], [6.601, 8.207, 14.397], [1.205, 1.165, 10.462], [9.207, 5.905, 14.11], [7.831, 8.287, 15.628], [1.898, 4.284, 15.977], [5.514, 0.669, 14.949], [4.989, 9.271, 14.741], [3.748, 6.48, 13.704], [8.42, 2.783, 15.272], [7.74, 5.696, 13.268], [6.388, 6.58, 13.712], [0.172, 4.68, 13.2], [1.48, 2.627, 15.662], [2.295, 1.598, 19.28], [5.266, 6.713, 12.293], [8.371, 0.711, 12.453], [7.445, 1.917, 13.699], [9.263, 1.704, 19.211]]}, "structure_after_r2SCAN": {"cell_angstrom": [10.5, 10.5, 28.0], "elements": "O O O O Si O O Si Si Si O O Si O O O O Si Si O O O O O Si Si O Si O O O O O Si Si Si O Si Si Si Si O O O O O O Si O O O O O O O O O O Si Si Si O O Si O O Si O O O Si O O O Hf O O Hf O O O Hf O O Hf O Hf Hf O O O O Hf Hf Hf O O O Hf Hf O O O O O O O Hf Hf Hf Hf O O Hf Hf O O O O Hf O O Hf Hf O Hf O Hf O O O Hf O O O O O O Hf O O O O O O O Al Al O O Mg Mg Mg O Al O Al O O Mg O O", "tags": "010010111110011101101110100110101000000001110010011010100001000001101110212112121222212221121112211222222211111112221111121121121212121222221211111111111111111111", "positions_angstrom": [[6.782, 2.084, 7.423], [9.538, 8.342, 10.477], [2.41, 1.189, 8.22], [6.141, 0.869, 5.183], [1.062, 5.944, 12.38], [6.708, 7.78, 6.451], [3.495, 8.614, 13.469], [10.364, 2.084, 10.662], [10.348, 5.113, 9.719], [9.956, 8.535, 12.071], [7.271, 1.978, 16.621], [4.824, 8.987, 5.304], [7.979, 6.825, 6.869], [5.772, 0.316, 12.269], [4.764, 6.274, 9.61], [0.96, 5.808, 10.706], [10.348, 5.186, 8.105], [2.357, 0.439, 9.657], [8.492, 7.289, 9.802], [9.706, 1.882, 7.825], [1.594, 2.74, 12.388], [10.074, 6.954, 12.563], [8.92, 5.752, 10.109], [5.014, 4.557, 7.62], [5.09, 10.473, 10.832], [10.426, 5.354, 6.489], [1.465, 5.712, 6.037], [0.207, 3.115, 13.11], [2.132, 9.387, 9.266], [2.702, 5.34, 8.315], [10.469, 3.517, 10.004], [10.083, 3.88, 5.933], [9.678, 2.292, 12.131], [9.359, 0.531, 8.659], [7.016, 2.098, 5.81], [4.957, 0.007, 5.911], [5.346, 5.989, 5.361], [6.513, 0.741, 8.28], [1.21, 9.049, 7.943], [5.143, 7.518, 5.971], [9.977, 2.309, 6.279], [7.003, 7.489, 10.349], [1.002, 9.066, 12.329], [2.676, 5.153, 12.417], [9.336, 6.486, 5.994], [7.905, 10.429, 8.298], [3.609, 0.676, 10.667], [2.366, 6.455, 7.188], [0.948, 1.643, 5.944], [8.918, 9.52, 12.74], [6.028, 0.846, 9.81], [7.331, 5.355, 7.059], [1.716, 6.927, 13.59], [8.602, 1.874, 5.47], [3.935, 3.74, 10.033], [1.222, 7.476, 7.733], [6.362, 3.542, 5.41], [3.753, 7.246, 6.834], [2.174, 0.802, 6.624], [5.431, 7.322, 10.664], [5.979, 4.816, 6.339], [10.334, 9.829, 8.218], [5.356, 10.391, 7.509], [4.13, 4.898, 8.936], [1.809, 9.721, 6.596], [4.928, 8.897, 10.531], [5.805, 1.49, 13.5], [3.577, 0.885, 5.803], [9.165, 1.06, 10.18], [4.823, 2.682, 12.994], [1.889, 8.608, 13.646], [8.545, 7.534, 8.189], [7.382, 5.545, 20.695], [7.063, 4.708, 17.543], [2.13, 6.664, 20.992], [0.9, 1.577, 16.773], [1.457, 9.231, 15.046], [9.132, 1.412, 20.993], [9.27, 9.217, 18.226], [7.379, 8.071, 20.503], [9.097, 7.237, 15.11], [3.88, 4.08, 22.092], [3.872, 2.823, 20.509], [5.63, 8.036, 22.455], [2.129, 1.415, 20.993], [3.679, 6.918, 16.759], [5.632, 6.662, 20.987], [3.879, 9.329, 22.09], [2.132, 5.23, 22.522], [9.486, 3.914, 17.754], [2.221, 6.886, 18.895], [0.377, 8.07, 20.506], [5.496, 5.852, 16.851], [2.385, 0.09, 16.256], [3.702, 2.771, 18.438], [5.633, 5.228, 22.515], [0.378, 2.821, 20.511], [2.442, 1.354, 14.735], [5.758, 0.516, 16.982], [5.631, 1.413, 20.992], [9.131, 2.785, 22.463], [2.128, 8.037, 22.461], [5.63, -0.023, 22.518], [2.131, -0.021, 22.519], [3.88, 0.298, 20.7], [7.38, 2.82, 20.508], [8.801, 4.69, 15.178], [7.433, 8.45, 18.374], [7.6, 2.927, 18.335], [8.936, 5.732, 16.908], [3.858, 8.312, 18.266], [5.663, 9.588, 18.531], [7.25, 9.615, 16.468], [0.38, 9.326, 22.09], [7.381, 9.325, 22.088], [9.131, -0.025, 22.52], [8.994, 6.781, 18.824], [1.902, 3.995, 18.439], [5.51, 6.954, 18.694], [0.382, 2.567, 18.433], [4.199, 9.49, 16.426], [7.381, 0.296, 20.701], [2.217, 5.482, 17.16], [3.375, 3.404, 11.91], [9.129, 8.034, 22.458], [0.362, 8.066, 18.397], [1.961, 9.279, 17.935], [7.382, 4.079, 22.088], [5.235, 5.909, 14.759], [9.129, 5.228, 22.517], [5.716, 1.928, 18.754], [0.381, 4.077, 22.094], [10.353, 2.555, 14.546], [5.629, 2.788, 22.46], [3.895, 1.442, 17.0], [0.381, 0.294, 20.7], [0.382, 5.543, 20.701], [2.129, 2.787, 22.465], [9.132, 6.662, 20.988], [3.872, 8.073, 20.506], [0.406, 6.482, 17.049], [3.879, 5.547, 20.7], [4.216, 4.439, 17.424], [7.249, 7.124, 16.748], [6.517, 8.212, 14.158], [1.123, 1.139, 10.408], [9.088, 5.926, 13.876], [7.728, 8.297, 15.4], [1.876, 4.242, 15.638], [5.422, 0.67, 14.816], [4.933, 9.278, 14.555], [3.683, 6.512, 13.574], [8.328, 2.777, 15.116], [7.669, 5.759, 12.951], [6.318, 6.579, 13.502], [0.072, 4.745, 13.067], [1.438, 2.579, 15.418], [2.147, 1.546, 18.983], [5.148, 6.752, 12.149], [8.292, 0.738, 12.322], [7.362, 1.927, 13.557], [9.113, 1.657, 18.919]]}, "run_times": ["melt and quench of 2 cells with the learned potential PET-MAD, 64 runs (162 atoms): 2,383 to 5,736 s each on 4 vCPUs (AMD EPYC, Intel Xeon).", "r²SCAN relaxation, 128 runs (162 atoms): 90 to 1,083 s each on 16 vCPUs (AMD EPYC, Intel Xeon).", "HSE06 single point, 4 runs (162 atoms): 473 to 665 s each on 16 vCPUs (AMD EPYC, Intel Xeon)."]}